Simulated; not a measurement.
{"formula": "CaSb2O4", "space_group": "C2/m", "property": "band gap under pressure", "method": {"name": "r²SCAN+rVV10, from cells of slightly less and more volume with the shape and atoms relaxed, at 0 K", "program": "dft", "known_error": "In our tests of r²SCAN on nine mostly stiff crystals without moments, the gap's dE/d ln V was on average 1.0 eV from the measured one and its dE/dP 7 meV per GPa, though a soft crystal's error per GPa can be many times that."}, "notes": ["Its molecules, chains or layers are only weakly bound to one another, so the modulus, and any slope per GPa, is rough.", "The slopes leave out spin–orbit coupling, which can change them.", "The remaining notes are on the crystal's structure and ground state.", "The gap in r²SCAN+rVV10 is typically 20 to 30% too narrow, by our tests."], "caution": "Some of these results are doubtful; see the notes after them.", "values": {"gap_slope_with_pressure_meV_per_GPa": null, "gap_slope_with_log_volume_eV": null, "least_direct_gap_slope_with_log_volume_eV": 1.56, "hydrostatic_bulk_modulus_GPa": 28.1}, "structure": {"cell": {"a": 18.975, "b": 4.083, "c": 5.958, "beta": 96.84}, "sites": [["Ca", "4i", 0.2413, 0, 0.2537], ["Sb", "4i", 0.0986, 0, 0.8411], ["Sb", "4i", 0.4127, 0, 0.708], ["O", "4i", 0.1007, 0, 0.1866], ["O", "4i", 0.2, 0, 0.8623], ["O", "4i", 0.3137, 0, 0.5929], ["O", "4i", 0.4046, 0, 0.0474]], "relaxed_in": "r²SCAN+rVV10", "starting_structure": "a guess, made by putting other elements into another crystal's structure, and relaxing or resizing it with learned potentials"}, "ground_state": {"method": "r²SCAN+rVV10", "program": "dft", "energy_above_hull_meV_per_atom": 16, "band_gap_eV": 3.04, "band_gap_with_spin_orbit_eV": 3.02, "magnetic_order": "none"}, "notes_on_the_results": {"notes": ["With 2% less and more volume (steps of 0.02 in ln V), and the shape and atoms relaxed, the pressure changes by +0.61 and −0.51 GPa, which is a bulk modulus of 28.1 GPa. Each 1% of volume changes a by 0.49%, b by 0.07% and c by 0.47%, and the angles too.", "The r²SCAN+rVV10 gap changes by +2 meV when squeezed and by +9 meV when stretched. Those make no single slope. The squeezed side alone gives a dE/d ln V of −0.11 eV and the stretched side 0.47, and neither counts as a result.", "The least direct gap changes by −29 meV when squeezed and by +33 meV when stretched, so its dE/d ln V is 1.56 eV and its dE/dP is −55.4 meV per GPa.", "The remaining notes are on the crystal's structure and ground state.", "Learned potentials relaxed some other structures of this formula and put them higher, and DFT didn't calculate them, so one may still be lower."]}, "run_times": {"this_property": ["r²SCAN+rVV10 relaxation in a fixed cell, 9 runs (14 atoms, 200 k-points): from 11 s (1 step) to 35 s (5 steps) on 16 vCPUs (AMD EPYC), summing to 3.3 min.", "r²SCAN+rVV10 single point with band energies, 3 runs (14 atoms, 48 k-points): from 7 s (bands at 40 k-points) to 8 s (bands at 50 k-points) on 16 vCPUs (AMD EPYC), summing to 23 s.", "Together these used 59 vCPU-minutes."]}}